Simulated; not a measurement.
{"formula": "PbZr3O8", "space_group": "I-42m", "property": "Seebeck coefficient against doping and temperature", "of": {"carriers": "electrons"}, "method": {"name": "Boltzmann equation at a constant relaxation time, on HSE06's bands with spin–orbit coupling, as our own script fitted them to its levels and r²SCAN's", "program": "The DFT code and BoltzTraP2 26.3.1", "known_error": "In our only tests with gaps over 1 eV in r²SCAN, on three oxides and TiCoSb, whose gaps reach 2.2 eV, it fell short of all 14 measured coefficients, typically by a third."}, "notes": ["BoltzTraP2 interpolated the bands from 79 k-points that symmetry leaves distinct, and misses further points near the edges by about 1 meV.", "Each mass is that of one parabolic band with as many electrons and the same conductivity or Seebeck coefficient.", "The values without an axis are for grains of all orientations side by side.", "While one sign of carrier conducts, the coefficient depends on how the relaxation time changes with energy, and not on its length. The second set of values has scattering in proportion to the density of states, which in doped crystals missed measurements by more, nearly always falling short, and sometimes had the wrong sign.", "Doping only moves the Fermi level in the static crystal's bands, which is crude at 10²¹ per cm³. Phonon drag and polarons are left out, and whether the crystal can be so doped or so heated isn't calculated.", "The remaining notes are on the crystal's structure and ground state.", "The gap in r²SCAN is typically 20 to 30% too narrow, by our tests."], "caution": "Some of these results are doubtful; see the notes after them.", "values": {"net_doping_per_cm3": [1e+18, 1e+19, 1e+20, 1e+21], "seebeck_coefficient_microvolt_per_K": {"300 K": [-475, -280, -113, -33], "600 K": [-572, -375, -190, -71], "900 K": [-638, -440, -250, -109]}, "seebeck_coefficient_with_scattering_by_density_of_states_microvolt_per_K": {"300 K": [-419, -227, -70, 9], "600 K": [-509, -312, -129, 2], "900 K": [-563, -366, -175, -24]}, "seebeck_coefficient_by_axis_microvolt_per_K": {"a": {"300 K": [-477, -283, -116, -40], "600 K": [-579, -382, -198, -85], "900 K": [-650, -453, -263, -126]}, "c": {"300 K": [-470, -275, -107, -8], "600 K": [-557, -360, -172, -17], "900 K": [-604, -407, -213, -35]}}, "conductivity_over_relaxation_time_1e18_per_ohm_m_s": {"300 K": [0.03, 0.3, 2.8, 18], "600 K": [0.027, 0.26, 2.5, 17], "900 K": [0.023, 0.22, 2.1, 15]}, "conductivity_over_relaxation_time_by_axis_1e18_per_ohm_m_s": {"a": {"300 K": [0.031, 0.3, 2.9, 21], "600 K": [0.028, 0.28, 2.6, 20], "900 K": [0.025, 0.24, 2.4, 19]}, "c": {"300 K": [0.03, 0.29, 2.6, 12], "600 K": [0.024, 0.24, 2.2, 10], "900 K": [0.018, 0.18, 1.7, 8.2]}}, "fermi_level_above_the_conduction_band_bottom_eV": {"300 K": [-0.08, -0.02, 0.08, 0.31], "600 K": [-0.22, -0.1, 0.04, 0.29], "900 K": [-0.38, -0.2, -0.01, 0.25]}, "conductivity_mass_in_electron_masses": {"300 K": [0.93, 0.94, 1.0, 1.6], "600 K": [1.1, 1.1, 1.1, 1.7], "900 K": [1.3, 1.3, 1.3, 1.8]}, "seebeck_mass_in_electron_masses": {"300 K": [0.87, 0.87, 0.9, 1.1], "600 K": [0.92, 0.92, 0.95, 1.2], "900 K": [1.0, 1.0, 1.1, 1.3]}, "highest_power_factor_over_relaxation_time_1e10_W_per_m_K2_s": {"300 K": 3.6, "600 K": 9.7, "900 K": 18}, "doping_at_that_power_factor_per_cm3": {"300 K": 7e+19, "600 K": 2e+20, "900 K": 1e+21}, "seebeck_coefficient_at_that_power_factor_microvolt_per_K": {"300 K": -136, "600 K": -136, "900 K": -109}, "gap_of_these_bands_eV": 3.61}, "structure": {"cell": {"a": 5.143, "c": 10.653}, "sites": [["Pb", "2a", 0, 0, 0], ["Zr", "2b", 0, 0, 0.5], ["Zr", "4d", 0, 0.5, 0.25], ["O", "8i", 0.2284, 0.2284, 0.3429], ["O", "8i", 0.2474, 0.2474, 0.0982]], "relaxed_in": "r²SCAN", "starting_structure": "a guess, made by putting other elements into another crystal's structure, and relaxing or resizing it with learned potentials"}, "ground_state": {"method": "r²SCAN", "program": "dft", "energy_above_hull_meV_per_atom": 45, "magnetic_order": "none"}, "notes_on_the_results": {"notes": ["The bands are r²SCAN's, corrected by a fit to HSE06's own levels at 41 k-points. Near the edges the fit misses a point that is left out of it by about 3 meV, on average.", "The bands have a gap of 3.61 eV, against a gap of 2.69 eV in r²SCAN with spin–orbit coupling.", "Within 0.3 eV of their bottom, the conduction bands have minima at Γ (one valley).", "The highest power factor is sought among the dopings of 10¹⁷ to 10²¹ per cm³ that give the coefficient the carriers' own sign, and leave the Fermi level within 0.5 eV of the gap. At 900 K it is still rising at one of those limits."]}, "run_times": {"this_property": ["r²SCAN+SOC single point with band energies, 2 runs (12 atoms, 75 k-points): 12 s (bands at 34 k-points) and 20 s (bands at 83 k-points) on 16 vCPUs (AMD EPYC).", "r²SCAN+SOC single point with band energies, 2 runs (12 atoms, 75 k-points): 11 s (bands at 3 k-points) and 16 s (bands at 8 k-points) on 4 vCPUs (AMD EPYC).", "Gaussian-process model of a hybrid's correction to the bands, 3 runs: 1 to 2 s each on 4 vCPUs (AMD EPYC), summing to 4 s.", "HSE06+SOC single point with band energies, 2 runs (12 atoms, 32 k-points, light settings): 73 s (bands at 15 k-points) and 83 s (bands at 18 k-points) on 16 vCPUs (AMD EPYC).", "BoltzTraP2, band interpolation and Boltzmann transport (12 atoms, 20 bands, 79 irreducible k-points): 7 s on 4 vCPUs (AMD EPYC).", "BoltzTraP2, band interpolation and search for valleys (12 atoms, 20 bands, 79 irreducible k-points): 3 s on 4 vCPUs (AMD EPYC).", "Together these used 53 vCPU-minutes."]}}